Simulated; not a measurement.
{"formula": "Ca3Pd2As4", "space_group": "C2/m", "property": "electric field gradients and quadrupole couplings", "method": {"name": "r²SCAN", "program": "dft", "known_error": "In our tests on 74 crystals, 83 quadrupole couplings of various elements lay typically 10% from the measured ones, and within 25% four times in five, though small ones can be far off."}, "notes": ["The gradients are for atoms at rest. Vzz is the tensor's principal value of largest size. A coupling is the size of eQVzz/h, for the isotope's tabulated quadrupole moment Q (Stone, IAEA, INDC(NDS)-0833, 2021). A site's number counts its element's sites in the structure's order."], "caution": "Some of these results are doubtful; see the notes after them.", "structure": {"cell": {"a": 10.799, "b": 4.395, "c": 8.171, "beta": 105.41}, "sites": [["Ca", "2a", 0, 0, 0], ["Ca", "4i", 0.3774, 0, 0.3046], ["Pd", "4i", 0.3074, 0, 0.6331], ["As", "4i", 0.078, 0, 0.4026], ["As", "4i", 0.2879, 0, 0.9372]], "relaxed_in": "r²SCAN", "starting_structure": "a calculated one from the Alexandria database"}, "values": {"sites": {"Ca1": {"Vzz_1e21_V_per_m2": -0.82, "asymmetry": 0.6, "isotope": "43Ca", "quadrupole_coupling_size_MHz": 0.808, "highest_NQR_line_MHz": 0.166}, "Ca2": {"Vzz_1e21_V_per_m2": -0.8, "asymmetry": 0.63, "isotope": "43Ca", "quadrupole_coupling_size_MHz": 0.788, "highest_NQR_line_MHz": 0.162}, "Pd": {"Vzz_1e21_V_per_m2": null}, "As1": {"Vzz_1e21_V_per_m2": 19.3, "asymmetry": 0.18, "Vzz_axis": "towards a neighbouring As", "isotope": "75As", "quadrupole_coupling_size_MHz": 145, "highest_NQR_line_MHz": 72.8}, "As2": {"Vzz_1e21_V_per_m2": -25.3, "asymmetry": 0.94, "Vzz_axis": "at 60° to its shortest bond (to Pd)", "isotope": "75As", "quadrupole_coupling_size_MHz": 190, "highest_NQR_line_MHz": 108}}}, "ground_state": {"method": "r²SCAN", "program": "dft", "energy_above_hull_meV_per_atom": 75, "magnetic_order": "none"}, "notes_on_the_results": {"notes": ["In 10²¹ V/m², Vzz comes out as −1.67 (asymmetry 0.09) at Pd. That isn't given as a value, since it's what is left of large parts that cancel, on which our codes have disagreed.", "By Löwdin's projections, As1's p orbital along the axis of Vzz holds 1.03 electrons, and the two across it 1.38 each on average; As2's p orbital along the axis of Vzz holds 1.50 electrons, and the two across it 1.10 each on average. These counts move charge from anions to cations, so they compare only between sites with like neighbours, and to about 0.03 electron. In our tests such counts followed large changes of a gradient, but not always those of about 10%.", "At Ca1 and Ca2, a coarser mesh of k-points may change the gradient by up to a quarter, or by 0.04 × 10²¹ V/m² where it is small.", "Where the asymmetry is near 1, Vzz's sign and axis say little.", "The remaining notes are on the crystal's structure and ground state.", "Started from a learned potential's guess instead, DFT relaxes the crystal into another form, with space group C2/m and 21.61 Å³ per atom, which is 43 meV per atom lower.", "Another structure of this formula, one from Alexandria in space group C2/m too but with its atoms arranged differently, lies 43 meV per atom below the crystal."]}, "run_times": {"this_property": ["r²SCAN single point with electric field gradients, 2 runs (9 atoms): 31 s (1,152 k-points) and 41 s (2,304 k-points) on 16 vCPUs (Intel Xeon).", "r²SCAN single point (9 atoms, 480 k-points): 17 s on 16 vCPUs (Intel Xeon).", "Together these used 24 vCPU-minutes."]}}